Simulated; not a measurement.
{"formula": "Sc3Mg12Zr", "space_group": "P4/mmm", "property": "orbital make-up of the electronic states", "method": {"name": "r²SCAN, with Löwdin's projections of the states", "program": "our DFT code", "known_error": "In our tests on 61 crystals, our DFT code and VASP agreed within 0.05 eV on a centre and 1 point on a share nine times in ten, but another choice of orbitals often changes a share by 10 to 60% of itself, and typically moves a centre by 0.1 eV, or by 0.3 for an early metal's d and 0.7 for a metal's p."}, "notes": ["Our DFT code projects the states on free atoms' orbitals, made orthogonal by Löwdin's method, and our own script averages over energy, so counts and shares are approximate.", "A shell's centre is the mean energy of the middle 80% of its filled states, over all its element's atoms, and its marks are the means around their 10% and 90% points. Its count includes its share of the bonds, so a formally empty shell has one too.", "Energies are from the Fermi level, and states are counted down to −17 eV. A shell may have gaps between its marks, so its centre is a mean and needn't be a level. Weight in a distant band can pull a mark far out, and the centre too.", "Densities of states are of both spins, and are converged to about 5%, except beside narrow peaks and in dips. Those at the Fermi level are averaged over about 0.1 eV, so beside a steep edge they take in its tail.", "The rest of the states lies in shells that aren't named, such as most elements' outer s, or in no orbital, as between the atoms. Most metals' empty p shells aren't projected on, so their neighbours' counts and shares take in part of that weight.", "The d shell of Sc is wide enough to take in part of the neighbours' states, so its weight in the filled states and at the Fermi level can be too high."], "caution": "The crystal's structure or ground state is in some doubt; see the notes after the results.", "values": {"filled_shells": {"Sc 3d": {"electrons_per_atom": 2.2, "centre_eV": -0.82, "lower_mark_eV": -2.6, "upper_mark_eV": -0.1}, "Zr 4d": {"electrons_per_atom": 3.9, "centre_eV": -0.99, "lower_mark_eV": -2.7, "upper_mark_eV": -0.2}}, "states_at_the_fermi_level_per_eV_per_atom": 0.63, "mean_states_per_eV_per_atom_in_ranges_from_the_fermi_level": {"−1.5 to 0 eV": 0.67, "−0.3 to 0 eV": 0.81, "0 to 0.3 eV": 0.5, "0 to 1.5 eV": 0.62}, "shares_at_the_fermi_level_percent": {"Sc 3d": 50, "Zr 4d": 14, "the rest": 36}, "states_at_the_fermi_level_per_eV_per_atom_of_its_element": {"Sc 3d": 1.67, "Zr 4d": 1.42}}, "structure": {"cell": {"a": 4.816, "c": 15.579}, "sites": [["Sc", "1a", 0, 0, 0], ["Sc", "2g", 0, 0, 0.2536], ["Mg", "1c", 0.5, 0.5, 0], ["Mg", "1d", 0.5, 0.5, 0.5], ["Mg", "2h", 0.5, 0.5, 0.2499], ["Mg", "4i", 0, 0.5, 0.126], ["Mg", "4i", 0, 0.5, 0.3772], ["Zr", "1b", 0, 0, 0.5]], "relaxed_in": "r²SCAN", "starting_structure": "a calculated one from the Alexandria database"}, "ground_state": {"method": "r²SCAN", "program": "our DFT code", "energy_above_hull_meV_per_atom": 16, "magnetic_order": "none"}, "notes_on_the_results": {"notes": ["Within 1.5 eV of the Fermi level the density of states, per eV and atom and averaged over about 0.1 eV, is highest (1.08) at the upper end of that range. Within 1.5 eV of the Fermi level it is lowest (0.42) at −1.35 eV.", "The remaining notes are on the crystal's structure and ground state.", "The crystal's relaxation moved far from the starting structure."]}, "run_times": {"this_property": ["Our DFT code, r²SCAN single point with density of states (16 atoms, 192 k-points, 980-point k-mesh for the density of states): 25 s on 16 vCPUs (AMD EPYC)."]}}